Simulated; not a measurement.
{"step": "HF* → F* + H*", "covered_by": "F*, 24 in the cell, or 17.2 a nm²", "face": "Al₃Ta(110)", "about": "Part of a network of reactions for the thermal atomic layer deposition of Al3Ta on itself. The slab was cut from the crystal at rev-vdW-DF2's lattice (a = 3.846, c = 8.550 Å), and is 8.1 Å thick, with its lowest 57% of atoms held and Al outermost. In rev-vdW-DF2 it had the lowest surface energy of 23 endings of 9 low-index faces that aren't polar, each in its smallest cell, at chemical potentials midway between those of the film's equilibria with its two neighbouring solids. In rev-vdW-DF2's tests of this slab with Cl, CO and an adatom, a finer k-mesh than the energies' moved an energy of adsorption by up to 0.01 eV (0.7%), a wider cell (where the site was the same) by 0.01 eV (0.6%), and more held layers by 0.04 eV (2.3%), where the percentages are of those energies' mean size.", "method": "Plane-wave PAW DFT in our DFT code. rev-vdW-DF2 made the structures and vibrations, from starts that learned potentials proposed, and r²SCAN+rVV10, optB88-vdW and RPBE are single points on those structures. optB88-vdW is close kin to rev-vdW-DF2, so their agreement shows little. RPBE has no dispersion, so it binds large fragments too weakly, to the slab and to each other. A star marks what is adsorbed. Energies are electronic, with no zero-point energy unless they say so. PET-MAD ran with D3 dispersion. The slab is Al66Ta18, with its lowest 48 atoms held, in a cell of 1.40 nm² by 25 Å, with a dipole correction. Its k-mesh is 2×2 shifted for structures and 3×3 for energies, which are extrapolated from a Gaussian smearing of 0.2 eV. Each energy had a search for lower electronic states. rev-vdW-DF2's also tested for a magnet, and the other methods have spin only where it found one. In a bond or a structure the slab's atoms are marked (s) and the layer's (l), and z is from the slab's highest atom under the layer alone. Atoms count as bonded within 1.22 times the sum of their covalent radii plus 0.1 Å, and hollows of different stacking aren't told apart. Wavenumbers are with the slab held still, so by the reduced mass the stretch of a bond to one of its atoms is too low, by up to about half where that atom is much the lighter. The layer is held still too, so the stretch of a heavy atom's bond to one of its light atoms can be several times too low. The layer's copies are spectators, and whatever the equation names is added to them. Every structure has that same count, which stay whole on the slab but are arranged anew, and its energy is taken against the layer alone, as its own search arranged it, which needn't be the lowest way. What is added can squeeze the spectators into the rest of a small cell, which can cost more than on a wide face at this coverage. Only a metal atom that is added, bare or in a complex, may bond to spectators, and not if one of its ligands is their like. Any other bond to one counts as another species, and so as another step. Whether such a layer would form, or last at a process's temperature, isn't tested here. Each reactant and product is at its lowest found, in a cell of its own with the whole layer.", "the_layer_alone_in_rev-vdW-DF2": {"copies_by_their_bonds": {"F to 2 Al": 17, "F to 2 Al and 1 Ta": 3, "F to 3 Al": 2, "F to 1 Al and 1 Ta": 2}, "it_rebuilds_the_face": "It moves atoms of the slab by up to about 1.6 Å."}, "search": "The learned potential PET-MAD began 18 scans and 40 guesses with the bonds half made, tried tops in 112 further arrangements of the spectators, and refined the lowest. DFT tried 1 of its lowest paths, and a lower one may exist. Moves between sites, of the spectators too, are taken to be faster than the step.", "known_errors": ["Against 15 barriers of small molecules on Ru, Rh, Ir and NiAl, derived from measurements (three are those of functionals that match molecular beams, one of them RPBE), the mean absolute error was 0.41 eV (46% of the mean size) in rev-vdW-DF2, 0.50 (55%) in r²SCAN+rVV10, 0.35 (39%) in optB88-vdW and 0.16 (18%) in RPBE. On average rev-vdW-DF2 put the 7 from the gas 0.56 eV (77%) too low, the 5 splittings on the surface 0.29 eV (31%) too low and the 3 recombinations 0.28 eV (22%) too high. In rev-vdW-DF2, 29 differences between them of over 0.2 eV (0.87 on average) were 58% off, and 86% had the right sign. So rev-vdW-DF2 missed our pass mark (0.2 eV and 25%, with differences under 50% off and 85% right in sign). RPBE met it. Trends between faces are barely tested. No measured case had a halogen, a precursor or a large ligand, or was on Mo or a silicide.", "That check is of clean faces. Among spectators only two values were checked, water's binding among O on Ru and CO's barrier to burning among O on Rh (with 0.44 of a layer, against the measured 0.5), and the mean absolute error was 0.18 eV (20% of the mean size) in rev-vdW-DF2, 0.33 (37%) in r²SCAN+rVV10, 0.18 (21%) in optB88-vdW and 0.27 (30%) in RPBE. These are too few for a pass.", "A lower arrangement may exist. A fragment that is no step's reactant has seldom had such a start.", "Of 161 random states and tops on covered faces, a search twice as long from another seed found one lower by over 0.1 eV for 29 (18%), by 1.12 eV at most, and only a higher one for 25. It found one for 1 of the 2 that had none.", "In 14 random cases with no spin in the narrower cells, VASP's r²SCAN+rVV10 gave the saddles' heights over their two ends within 0.008 eV of this program's on average (1.0% of their mean size), and 0.04 eV at worst."], "outcome": "The top is a saddle that was converged on DFT's forces, with a negative curvature along its mode. DFT relaxations from its two sides gave the structures before and after it. Those could stop at 0.05 eV/Å, so either may be a shelf and no true minimum.", "top_above_the_reactants_eV": {"covered": {"r²SCAN+rVV10": 1.34, "optB88-vdW": 1.32, "RPBE": 1.72}, "clean": {"rev-vdW-DF2": 0.11, "r²SCAN+rVV10": 0.08, "optB88-vdW": 0.13, "RPBE": 0.26}}, "top_above_the_free_molecule_eV": {"covered": {"r²SCAN+rVV10": 0.6, "optB88-vdW": 0.57, "RPBE": 1.41, "signs": "agree"}, "clean": {"rev-vdW-DF2": -0.19, "r²SCAN+rVV10": -0.23, "optB88-vdW": -0.19, "RPBE": 0.09}}, "top_above_the_products_eV": {"covered": {"r²SCAN+rVV10": 2.51, "optB88-vdW": 2.41, "RPBE": 2.42}, "clean": {"rev-vdW-DF2": 1.44, "r²SCAN+rVV10": 1.47, "optB88-vdW": 1.56, "RPBE": 1.39}}, "reaction_energy_eV": {"covered": {"rev-vdW-DF2": -1.01, "r²SCAN+rVV10": -1.18, "optB88-vdW": -1.1, "RPBE": -0.7, "range": "0.48 eV, 48% of their mean size (0.17 eV without RPBE)", "signs": "agree"}, "clean": {"rev-vdW-DF2": -1.32, "r²SCAN+rVV10": -1.38, "optB88-vdW": -1.43, "RPBE": -1.12}}, "rise_of_the_top_from_the_clean_face_eV": {"r²SCAN+rVV10": 0.83, "optB88-vdW": 0.76, "RPBE": 1.32, "signs": "agree"}, "rates": {"about": "By transition-state theory, at kT/h over the highest in free energy of the top and the two sides, with no tunnelling, diffusion or count of equivalent paths. Where two fragments meet, a constant is per site, and is to be multiplied by both coverages. The adsorbate's atoms vibrate harmonically on a rigid slab, with imaginary modes and those under 50 cm⁻¹ raised to that, which understates the entropy of what is loosely bound. They leave out the layer's own vibrations and the entropy of its arrangements.", "°C": [200, 300, 400], "forward": {"rev-vdW-DF2_zero_point_change_to_the_top_eV": -0.1, "rev-vdW-DF2_prefactor_over_the_top_at_300_°C_per_s": "9.5e+12", "log10_rate_constant_per_s": {"rev-vdW-DF2": [-0.3, 2.0, 3.7], "r²SCAN+rVV10": [-0.2, 2.1, 3.8], "optB88-vdW": [0.0, 2.3, 3.9], "RPBE": [-4.3, -1.2, 0.9], "range": [4.3, 3.5, 3.0], "range_without_RPBE": [0.3, 0.3, 0.2]}}, "backward": {"rev-vdW-DF2_zero_point_change_to_the_top_eV": -0.06, "rev-vdW-DF2_prefactor_over_the_top_at_300_°C_per_s": "1.7e+13", "log10_rate_constant_per_s": {"rev-vdW-DF2": [-11.3, -6.9, -3.9], "r²SCAN+rVV10": [-13.0, -8.4, -5.1], "optB88-vdW": [-11.9, -7.5, -4.3], "RPBE": [-11.9, -7.5, -4.4], "range": [1.7, 1.5, 1.2], "range_without_RPBE": [1.7, 1.5, 1.2]}}, "from_the_gas": {"about": "Of an ideal gas that is trapped at every collision, and then either leaves or takes this step, on 15 sites a nm². It assumes a free way to where the path begins, which may be a ready hole in the layer, so the real chance may be orders of magnitude lower.", "collisions_per_site_and_s_at_10_Pa": [18000.0, 16000.0, 15000.0], "log10_chance_per_collision_if_the_way_in_is_free": {"rev-vdW-DF2": [-9.6, -8.4, -7.5], "r²SCAN+rVV10": [-8.9, -7.8, -7.0], "optB88-vdW": [-8.6, -7.6, -6.8], "RPBE": [-17.5, -14.9, -13.1], "range": [8.9, 7.3, 6.3], "range_without_RPBE": [1.0, 0.8, 0.7]}}}, "in_rev-vdW-DF2": {"apart": {"HF*": "F to 1 Al", "F*": "F to 2 Al", "H*": "H to 1 Al and 1 Ta"}, "along_the_path": {"before": {"eV_against_the_top_on_the_structures_mesh": -0.59, "parting_F1–H2_Å": 0.94, "bonded": "it lies clear of the slab"}, "top": {"eV_against_the_top_on_the_structures_mesh": 0.0, "parting_F1–H2_Å": 1.06, "bonded": "no bond to the slab"}, "after": {"eV_against_the_top_on_the_structures_mesh": -2.13, "parting_F1–H2_Å": 2.34, "bonded": "F to 2 Al; H to 1 Al and 1 Ta"}}, "at_the_top": {"bonds_to_the_slab_Å": "none, and the nearest contact is 2.13 Å", "own_bonds_Å": {"F1–H2": 1.06}, "bader_charge_e": "not given, as its basins were doubtful", "work_function_eV": {"the_layer_alone": 4.81, "with_it": 5.06}, "wavenumbers_cm-1": "121i 169 227 698 869 1603", "to_the_nearest_spectators_Å": ["F1–F(l) 2.49", "F1–F(l) 2.50", "F1–F(l) 2.54"], "structure_Å": "F1 0.00 0.00 0.28; H2 0.75 0.17 -0.45; F(l) 1.41 -1.97 0.87; F(l) -0.97 2.29 0.52; F(l) -1.43 -2.06 0.62"}}, "notes": ["HF* is bound differently on the clean face (no bond to the slab), so the two faces' values are of unlike states."], "doubts": ["Some of these results are doubtful; see the notes after them."], "notes_on_the_results": {"doubts": ["HF*, with the layer, moves an atom of the slab by about 1.9 Å, so it doesn't simply lie on the face as that was cut.", "F*, with the layer, moves an atom of the slab by about 1.9 Å, so it doesn't simply lie on the face as that was cut.", "H*, with the layer, moves an atom of the slab by about 1.68 Å, so it doesn't simply lie on the face as that was cut.", "The top, with the layer, moves an atom of the slab by about 1.63 Å, so it doesn't simply lie on the face as that was cut.", "The layer itself may not last. In rev-vdW-DF2 a structure of it in which one of the slab's atoms left its site lay 0.58 eV lower, and was set aside."]}, "run_times": ["a search for a fragment's layers with the learned potential PET-MAD (114 atoms): 6,255 s on 16 vCPUs (AMD EPYC).", "anneals by molecular dynamics, and relaxations with a learned potential, and not DFT (108 atoms): 144 s on one shared H100.", "relaxations with a learned potential, and not DFT (108 atoms): 2 s on one shared H100.", "rev-vdW-DF2 relaxation of a slab in our DFT code, 5 runs (108 atoms): 128 to 165 s each on 16 vCPUs (AMD EPYC, Intel Xeon).", "rev-vdW-DF2 single point on a slab in our DFT code, with a search for lower electronic states, 4 runs (108 to 110 atoms): 27 to 346 s each on 16 vCPUs (AMD EPYC, Intel Xeon).", "a search for a fragment's poses with the learned potential PET-MAD (86 atoms): 144 s on 16 vCPUs (Intel Xeon).", "a search for a step's saddles with the learned potential PET-MAD, 2 runs (86 to 110 atoms): 1,707 to 1,965 s each on 16 vCPUs (Intel Xeon).", "a search for a fragment's poses among spectators with the learned potential PET-MAD (110 atoms): 1,122 s on 16 vCPUs (Intel Xeon).", "rev-vdW-DF2 search for a saddle and its ends in our DFT code, with the learned potential PET-MAD choosing the steps (110 atoms): 2,190 s on 16 vCPUs (Intel Xeon).", "r²SCAN+rVV10 single point on a slab in our DFT code, with a search for lower electronic states, 2 runs (108 to 110 atoms): 204 to 455 s each on 16 vCPUs (AMD EPYC, Intel Xeon).", "optB88-vdW single point on a slab in our DFT code, with a search for lower electronic states, 2 runs (108 to 110 atoms): 67 to 72 s each on 16 vCPUs (AMD EPYC, Intel Xeon).", "RPBE single point on a slab in our DFT code, with a search for lower electronic states, 2 runs (108 to 110 atoms): 40 to 69 s each on 16 vCPUs (AMD EPYC, Intel Xeon).", "rev-vdW-DF2 force constants of an adsorbate by finite differences in our DFT code (110 atoms): 407 s on 16 vCPUs (Intel Xeon)."]}